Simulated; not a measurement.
{"formula": "Eu2VO4(CO3)", "space_group": "P-1", "property": "electric field gradients and quadrupole couplings", "method": {"name": "r²SCAN", "program": "dft", "known_error": "In our tests on 74 crystals, none a known magnet or with a U, 83 quadrupole couplings lay typically 10% from the measured ones, but small ones can be far off, and in four salts with nearly degenerate d orbitals Fe's Mössbauer splittings were mostly 1.6 to 3 times too large."}, "notes": ["The gradients are for atoms at rest. Vzz is the tensor's principal value of largest size. A coupling is the size of eQVzz/h, for the isotope's tabulated quadrupole moment Q (Stone, IAEA, INDC(NDS)-0833, 2021). A site's number counts its element's sites in the structure's order.", "Spin–orbit coupling is left out, which can move the gradients at and beside Eu. In our tests it moved some heavy elements' by next to nothing, and Bi's in Bi₂Se₃ by over half.", "The gradients are those of the magnetic state, whose order, uneven filling of the orbitals or slight distortion can give a site a gradient or an asymmetry that the structure's symmetry forbids. Where it makes a site's atoms differ, the largest is given. An NQR line leaves out the hyperfine field of that order, which would split it.", "The remaining notes are on the crystal's structure and ground state.", "r²SCAN can make the volume of a compound of divalent Eu 5% too small. It also binds trivalent Eu too weakly, by about 0.6 eV for each Eu atom beyond its usual error, in our test against measurement.", "r²SCAN can choose the wrong magnetic order in a metal."], "caution": "Some of these results are doubtful; see the notes after them.", "structure": {"cell": {"a": 6.721, "b": 6.761, "c": 7.046, "alpha": 94.32, "beta": 117.33, "gamma": 91.92}, "sites": [["Eu", "2i", 0.198, 0.372, 0.2958], ["Eu", "2i", 0.2515, 0.105, 0.7972], ["V", "2i", 0.2525, 0.8539, 0.2759], ["C", "2i", 0.3295, 0.5981, 0.7701], ["O", "2i", -0.0127, 0.2864, 0.9028], ["O", "2i", 0.1573, 0.0296, 0.4015], ["O", "2i", 0.1954, 0.7309, 0.7643], ["O", "2i", 0.241, 0.4255, 0.663], ["O", "2i", 0.3802, 0.9718, 0.1516], ["O", "2i", 0.4154, 0.6941, 0.4425], ["O", "2i", 0.4575, 0.3673, 0.1246]], "relaxed_in": "r²SCAN", "starting_structure": "a guess, made by putting other elements into another crystal's structure, and relaxing or resizing it with learned potentials"}, "values": {"sites": {"Eu1": {"Vzz_1e21_V_per_m2": null}, "Eu2": {"Vzz_1e21_V_per_m2": null}, "V": {"Vzz_1e21_V_per_m2": 3.14, "asymmetry": 0.56, "Vzz_axis": "at 70° to its shortest bond (to O)", "isotope": "51V", "quadrupole_coupling_size_MHz": 3.95, "highest_NQR_line_MHz": 0.82}, "C": {"Vzz_1e21_V_per_m2": 3.07, "asymmetry": 0.15}, "O1": {"Vzz_1e21_V_per_m2": -1.22, "asymmetry": 0.41, "isotope": "17O", "quadrupole_coupling_size_MHz": 0.753, "highest_NQR_line_MHz": 0.219}, "O2": {"Vzz_1e21_V_per_m2": 1.5, "asymmetry": 0.72, "isotope": "17O", "quadrupole_coupling_size_MHz": 0.93, "highest_NQR_line_MHz": 0.258}, "O3": {"Vzz_1e21_V_per_m2": 11.8, "asymmetry": 0.94, "isotope": "17O", "quadrupole_coupling_size_MHz": 7.29, "highest_NQR_line_MHz": 1.95}, "O4": {"Vzz_1e21_V_per_m2": 12.7, "asymmetry": 0.93, "isotope": "17O", "quadrupole_coupling_size_MHz": 7.86, "highest_NQR_line_MHz": 2.1}, "O5": {"Vzz_1e21_V_per_m2": 1.54, "asymmetry": 0.9, "isotope": "17O", "quadrupole_coupling_size_MHz": 0.951, "highest_NQR_line_MHz": 0.256}, "O6": {"Vzz_1e21_V_per_m2": -1.6, "asymmetry": 0.84, "isotope": "17O", "quadrupole_coupling_size_MHz": 0.99, "highest_NQR_line_MHz": 0.269}, "O7": {"Vzz_1e21_V_per_m2": 12.2, "asymmetry": 0.91, "isotope": "17O", "quadrupole_coupling_size_MHz": 7.57, "highest_NQR_line_MHz": 2.03}}}, "ground_state": {"method": "r²SCAN", "program": "dft", "energy_above_hull_meV_per_atom": 0, "magnetic_order": "ferromagnetic", "kind_of_order_is_decided_in_this_method": false}, "notes_on_the_results": {"notes": ["In 10²¹ V/m², Vzz comes out as +16.3 (asymmetry 0.31) at Eu1 and −5.54 (asymmetry 0.50) at Eu2. That isn't given as a value, since the f shell isn't half full, and this calculation can't be relied on for which of its orbitals are filled.", "By Löwdin's projections, V's d orbitals hold 3.30 electrons, and dxy + dx²−y² − (dxz + dyz)/2 − dz² is +0.04, with z along the axis of Vzz. These counts move charge from anions to cations, so they compare only between sites with like neighbours, and to about 0.03 electron. A positive imbalance makes Vzz more positive, but uneven p orbitals, which aren't counted, often outweigh it.", "At C, O1, O2, O3, O4, O5, O6 and O7, a coarser mesh of k-points may change the gradient by up to a quarter, or by 0.04 × 10²¹ V/m² where it is small.", "Where the asymmetry is near 1, Vzz's sign and axis say little.", "The remaining notes are on the crystal's structure and ground state.", "Its Eu has a moment of about 6 μB, which marks it as trivalent, or nearly so. The real trivalent ion has no moment in its ground state, since its orbital moment, which is left out here, cancels its spin. r²SCAN also puts its one empty majority-spin 4f level at or just above the Fermi level, which closes any real gap or makes it far too narrow.", "The magnetic order is undecided, since the lowest states are too close to rank with confidence.", "The ground state's Fermi level lies less than 0.1 eV above a gap of about 0.4 eV, with 2 electrons between them for every 22 atoms, and less than 0.1 eV below a gap of about 1.3 eV, with 2 holes between them for every 22 atoms. r²SCAN puts europium's filled 4f states too high, which often closes a gap, and then makes its magnetic order unreliable. In that functional the crystal's electrons nearly fill whole bands, so the real one may well be a semiconductor."]}, "run_times": {"this_property": ["r²SCAN single point with electric field gradients, 2 runs (22 atoms, spin-polarised): 9.2 min (336 k-points) and 16 min (720 k-points) on 16 vCPUs (Intel Xeon).", "r²SCAN single point (22 atoms, 336 k-points, spin-polarised): 5.4 min on 16 vCPUs (AMD EPYC).", "Together these used 8.1 vCPU-hours."]}}